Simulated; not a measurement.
{"formula": "Ti5Ge4", "space_group": "Pnma", "property": "surface energy and work function", "of": {"face": "(0 1 0)", "termination": "Ge, with Ti at 0.70 Å beneath it as cut"}, "method": {"name": "r²SCAN on a slab", "program": "dft", "known_error": "In our r²SCAN tests, work functions were 0.2 eV too low on average and up to 0.7 (37 faces of 16 crystals), and five elements' mean surface energies within 21% of measurement; compounds' are untested."}, "notes": ["The surface stress is rough: in our test on one face of a metal, it went from 0.8 to 1.9 N/m with the mesh and the thickness.", "The cut breaks 26.7 Ti–Ge (2.54 to 2.92 Å), 13.4 Ti–Ti (3.13 to 3.41 Å) and 4.5 Ge–Ge (2.81 Å) bonds per nm², for the two new faces together.", "The slab is bare and stoichiometric. A learned potential (PET-OMat) chose its cut and starting positions, from which r²SCAN relaxed it. A reconstruction may have been missed, and no other thickness was tried."], "values": {"surface_energy_J_per_m2": 1.64, "work_function_eV": 4.97, "tensile_surface_stress_averaged_over_directions_N_per_m": 1.8, "outer_atoms_move_out_from_slab_middle_A": {"Ge": -0.02}}, "structure": {"cell": {"a": 6.651, "b": 12.793, "c": 6.757}, "sites": [["Ti", "4c", 0.1746, 0.25, 0.0033], ["Ti", "8d", 0.0142, 0.094, 0.6783], ["Ti", "8d", 0.1484, 0.6256, 0.8338], ["Ge", "4c", 0.0476, 0.25, 0.3887], ["Ge", "4c", 0.3182, 0.25, 0.6511], ["Ge", "8d", 0.1936, 0.0396, 0.037]], "relaxed_in": "r²SCAN", "starting_structure": "a calculated one from the Materials Project", "slab": {"atoms": 36, "thickness_A": 12.8, "surface_cell": {"a": 6.65, "b": 6.76, "gamma": 90.0}}}, "ground_state": {"method": "r²SCAN", "program": "dft", "energy_above_hull_meV_per_atom": 0, "magnetic_order": "none"}, "run_times": {"this_property": ["The learned potential PET-OMat, first guess at the structure, which DFT may not use (36 atoms): 14 s on 4 vCPUs (AMD EPYC).", "The learned potential PET-OMat, screening and relaxations of candidate slabs, 4 runs (at most 112 atoms): from 44 s (1 face) to 5.4 min (12 faces) on 16 vCPUs, summing to 8.6 min.", "r²SCAN relaxation in a fixed cell, 5 runs (cell with vacuum): from 52 s (36 atoms, 36 k-points, 6 steps) to 3.7 min (72 atoms, 18 k-points, 7 steps) on 16 vCPUs (AMD EPYC), summing to 11 min.", "r²SCAN single point, 8 runs: from 39 s (36 atoms, 72 k-points, cell with vacuum) to 3.5 min (72 atoms, 45 k-points, cell with vacuum) on 16 vCPUs (AMD EPYC), summing to 14 min.", "Together these used 8.8 vCPU-hours.", "These runs were for 5 cuts of its faces together."]}}